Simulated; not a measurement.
{"material": "amorphous In₀.₈Hf₀.₂O₁.₆ on GaN", "family": "amorphous insulators on GaN and silicon carbide", "design": {"channel": "GaN", "host": "In", "guest": "Hf", "share": 0.2, "nitrogen": 0}, "what": "band alignment of amorphous In₀.₈Hf₀.₂O₁.₆ on GaN(0001)", "method": "The line-up is the mean of 10 stacks in r²SCAN, and the insulator's edges are the median of 6 vibrating cells in dielectric-dependent PBE0. All were quenched with the learned potential PET-MAD. The channel's edges are HSE06's, with spin–orbit coupling. The code is our DFT code, but for the channel's lattice and spin–orbit shift and the permittivity, which are VASP's. The interfaces are abrupt, with no interlayer. A stack has a gap if r²SCAN gives it over 0.3 eV at its one k-point. The others are averaged in, and the barriers are unsound if they are the majority. The optical permittivity is from r²SCAN in VASP.", "check_against_measurements": {"summary": "Barriers for holes were compared with 18 photoemission values from three groups, mostly of simple oxides on GaN. A change of insulator within one group's values was 0.63 eV off, against 1.03 eV for predicting no change, but among the metal oxides alone it was hardly better than predicting no change. Barriers for electrons failed the same check (1.6 eV off, no better than no change), and oxynitrides, the interface's own dipole and the other properties are unchecked.", "properties": {"barrier for holes": {"bar": "missed, with an error in a change of 0.63 eV, where 0.5 was allowed and predicting no change gives 1.03", "least_change_taken_as_resolved": "0.65 eV"}}, "failed": {"barrier for electrons": "an error in a change of 1.63 eV, against a bar of 0.50 and 1.60 for predicting no change"}}, "known_limit": "Against 12 measured cases on GaN and SiC, ten of this method's conduction edges were within about 0.8 eV, as often high as low. MgO's was about 3 eV too low, and that of an oxide of Al and Ti 1.5 eV too high. So a change in the barrier for electrons between insulators was no better than predicting none.", "caveats": ["By our own rule, a cell is partly crystallised if its cations' strongest Bragg peak is over half a perfect crystal's. Glassy ones have 0.15 to 0.4 of it, and some lie between.", "The hybrid's gaps of these glasses can miss those of real films by about 2 eV either way. Silica's is 9.9 eV against a measured 8.9 (Afanas'ev and Stesmans, 2000), and MgO's barriers on GaN are 2.3 eV for holes and 0.1 for electrons, against a measured 1.2 and 2.8 (Supardan and colleagues, 2019)."], "percent_of_stacks_with_a_gap": 100.0, "channel_gap_ev": 3.154, "values": {"electron_barrier_ev": -1.213, "hole_barrier_ev": 1.247, "insulator_gap_ev": 3.188, "density_g_cm3": 7.111, "optical_permittivity": 4.251}, "standard_errors_of_sampling": {"electron_barrier_ev": 0.083, "hole_barrier_ev": 0.081, "insulator_gap_ev": 0.051, "density_g_cm3": 0.048, "optical_permittivity": 0.035}, "partly_crystallised_but_counted_with_the_rest": {"stacks": "1 of 10", "cells_of_the_glass": "0 of 6"}, "definitions": "The barrier for holes is the channel's valence edge less the insulator's, and that for electrons is the insulator's conduction edge less the channel's. By our own rule, the glass's valence edge passes over one filled level for every 20 anions, which in oxides usually puts it 0.2 to 0.7 eV under the highest, and with nitrogen can put it further. Its conduction edge passes over up to as many empty levels that are spread over fewer than ten atoms.", "run_times": ["r²SCAN and HSE06 on the channel's crystal in our DFT code (4 atoms): 11 s on 16 vCPUs (Intel Xeon).", "melt, quench and vibrations of the glass with PET-MAD, 6 runs (117 atoms): 931 to 2,139 s each on 4 vCPUs (AMD EPYC, Intel Xeon).", "r²SCAN relaxation of the glass in our DFT code, 6 runs (117 atoms): 132 to 347 s each on 16 vCPUs (AMD EPYC, Intel Xeon).", "levels of the glass in our DFT code, once with HSE06 and twice with dielectric-dependent PBE0, 6 runs (117 atoms): 385 to 1,039 s each on 16 vCPUs (AMD EPYC, Intel Xeon).", "melt and quench of the insulator on the channel with PET-MAD, 10 runs (294 atoms): 788 to 3,379 s each on 16 vCPUs (AMD EPYC, Intel Xeon).", "r²SCAN relaxation of the stack in our DFT code, 10 runs (384 atoms): 342 to 1,810 s each on 16 vCPUs (AMD EPYC, Intel Xeon)."]}